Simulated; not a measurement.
{"formula": "BaMg2Ag", "space_group": "R3m", "property": "optical response and colour of a metal", "method": {"name": "r²SCAN", "program": "dft", "known_error": "In our tests on 21 metals, its reflectance near 633 nm missed the measured one by 4 percentage points in the median, but by 19 to 28 in copper, TiN and AuAl₂, and in an earlier test by 38 in VN."}, "notes": ["The spectrum is that of independent particles, without local fields or spin–orbit coupling. The free electrons' damping isn't calculated, but taken as 0.1 eV. The transitions between bands are smeared by 0.1 eV, and their lifetimes, which would smooth peaks and dips, are left out.", "A reflectance is a flat surface's at normal incidence, and the colour is that of its mirror reflection in daylight. They and ε are means over polarisations. The film is free-standing and has that mean ε, and the sunlight is AM1.5G. The sphere is far smaller than the wavelength, and a value for a range is a mean over photon energy. The dip is the lowest clear local minimum from 390 to 750 nm, and its place is only rough.", "r²SCAN puts the filled d bands of Ag too high, so any transitions from them begin too low, in a true metal by some tenths of an eV. These are the figures of the magnetic order that is given, and can change much with that order. The plasma energy and colour can be far off if the moments are false.", "The lowest plasmon is taken as the first energy at which ε₁ rises through zero with an ε₂ under 2, or under 5 if that zero is sharp. The strongest peak of energy loss can lie far higher. Over 8 eV ε₁ often grazes zero, so the plasmon can be many eV wide, and another zero could have counted. Its energy hasn't been tested against measurement."], "caution": "The crystal's structure or ground state is in some doubt; see the notes after the results.", "structure": {"cell": {"a": 4.938, "c": 17.931}, "sites": [["Ba", "3a", 0, 0, 0], ["Mg", "3a", 0, 0, 0.1955], ["Mg", "3a", 0, 0, 0.4787], ["Ag", "3a", 0, 0, 0.8113]], "relaxed_in": "r²SCAN", "starting_structure": "a calculated one from the Alexandria database"}, "values": {"unscreened_plasma_energy_of_free_electrons_eV": 4.29, "least_unscreened_plasma_energy_over_polarisations_eV": 2.84, "polarisation_of_plasmon_and_onset": "across c", "lowest_plasmon_eV": 8.1, "interband_onset_eV": null, "reflectance_percent": {"450 nm": 47, "550 nm": 48, "633 nm": 70, "650 nm": 71}, "permittivity_at_633_nm": {"ε1": -7.7, "ε2": 5.2}, "dip_in_reflectance": {"wavelength_nm": 510, "reflectance_percent": 36}, "interband_ε2": {"0.5 eV": 78, "0.75 eV": 35, "1 eV": 21, "1.25 eV": 21, "1.5 eV": 13, "2 eV": 4.7, "3 eV": 7.1, "5 eV": 2.4}, "plasmonic_quality_−ε1/ε2_at_633_nm": 1.5, "colour_CIELAB": {"L*": 77, "a*": 19, "b*": 7, "C*": 20}, "sunlight_absorbed_by_an_opaque_piece_percent": 35, "daylight_through_a_10_nm_film_percent": 58, "width_of_hyperbolic_range_eV": 0.0, "absorption_of_a_small_sphere_in_water_um2_per_um3": {"400 to 700 nm": 33, "700 to 1350 nm": 6.0}, "mean_interband_ε2_from_800_to_2500_nm": 29}, "ground_state": {"method": "r²SCAN", "program": "dft", "energy_above_hull_meV_per_atom": 66, "magnetic_order": "ferromagnetic", "kind_of_order_is_decided_in_this_method": false}, "notes_on_the_results": {"notes": ["The free electrons' plasma energy is 4.29 eV (4.9 across c and 2.8 along c). The plasmon is given for light polarised across c, where the crystal conducts best. With the transitions between bands, the lowest plasmon lies at 8.10 eV, where that polarisation's ε₁ rises through zero and ε₂, with the free electrons' part, is 0.66.", "Up to 8 eV, the mean ε₂ of the transitions between bands has local peaks of 87 at 0.4 eV and 9.6 at 2.8 eV. For light polarised across c, the ε₂ of the transitions between bands is already over 1 at 0.3 eV, the lowest energy that is looked at, so no onset is given. A clear window, in which it stays under 1 just above the plasmon, is looked for only where the plasmon lies under 5 eV.", "At 633 nm, by axis, ε is −9.8 + 4.1i across c and −3.5 + 7.6i along c. Depending on the polarisation, it reflects 80% across c and 50% along c, a contrast of 30 points.", "Between 0.5 and 5 eV, a small sphere of it in water absorbs with its most prominent peak at 2.22 eV, where its cross-section for each volume is 56 μm² per μm³ and ε is −4.0 + 3.4i for the polarisation that absorbs most. By 5 eV that cross-section has risen further, to 124. The sphere's plasmon needs ε₁ near −3.5 and a small ε₂.", "From 2.31 eV to 2.75 eV, ε₁ is negative for one polarisation and positive for another, and that is the widest of several such stretches. But to count as hyperbolic it has to be larger in size than ε₂ in both, and no such range is 0.05 eV wide. Within that stretch it comes nearest at 2.43 eV, where ε is −1.1 + 5.6i across c and 1.2 + 7.0i along c.", "The remaining notes are on the crystal's structure and ground state.", "The crystal lies 66 meV per atom above another structure of this formula, one from Alexandria in space group Cmcm.", "The magnetic order is undecided, since no order with opposed spins was tried. DFT often gives a metal weak moments that the real one lacks, so this one's may not be real."]}, "run_times": {"this_property": ["r²SCAN single point with independent-particle optics (4 atoms, 1,936 k-points, 968-point k-mesh for the optics, 65 bands, k·p interpolation between the k-points, spin-polarised): 97 s on 16 vCPUs (Intel Xeon)."]}}